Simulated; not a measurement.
{"formula": "HfC", "space_group": "Fm-3m", "property": "the elastic constants, and the bulk, shear and Young's moduli", "method": {"name": "small strains, starting from the crystal as relaxed in PBE", "program": "our DFT code", "run_in": "PBE", "as_run": ["Our DFT code strained the relaxed crystal, in PBE."], "in_general": "The cell is strained slightly along each independent direction, its atoms are relaxed, and the elastic constants are read from the stresses, in the ground state's own method and magnetic order. The moduli are Hill's means for a dense polycrystal at 0 K. They say how a perfect crystal gives at first, and nothing of when it yields or breaks. Our DFT code, VASP or ABINIT gives the forces and stresses, and our own scripts fit the constants to them. Outside our DFT code they also relax the atoms, and they correct VASP's stress for its cutoff."}, "notes": ["Our DFT code strained the relaxed crystal, in PBE."], "values": {"bulk_modulus_in_GPa": 235, "shear_modulus_in_GPa": 182, "Young's_modulus_in_GPa": 433}, "structure": {"cell": {"a": 4.651}, "sites": [["Hf", "4a", 0, 0, 0], ["C", "4b", 0.5, 0.5, 0.5]], "relaxed_in": "PBE", "starting_structure": "a calculated one from the Materials Project"}, "notes_on_the_results": {"notes": ["Elastic constants in GPa (atoms relaxed under strains of about 2%): C₁₁ = 499, C₁₂ = 103, C₄₄ = 171.", "A polycrystal, by Hill's mean: bulk modulus 235 GPa, shear modulus 182 GPa, Young's modulus 433 GPa, Poisson's ratio 0.19."]}, "run_times": {"this_calculation": ["Our DFT code, PBE relaxation in a fixed cell for the elastic constants, 2 runs (2 atoms, 25×25×25 k-mesh, 1 step): 5 to 6 s each on 16 vCPUs (AMD EPYC)."]}}